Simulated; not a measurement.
{"formula": "ZrTiTe4", "space_group": "P2/m", "property": "surface energy and work function", "of": {"face": "(0 0 1)", "termination": "2 Te, with ZrTi at 1.73 Å beneath it as cut"}, "method": {"name": "r²SCAN+rVV10 on a slab", "program": "dft", "known_error": "In our r²SCAN tests, work functions were 0.2 eV too low on average and up to 0.7 (37 faces of 16 crystals), and five elements' mean surface energies within 21% of measurement; compounds' are untested."}, "notes": ["The surface stress is rough: in our test on one face of a metal, it went from 0.8 to 1.9 N/m with the mesh and the thickness.", "Layers, chains or molecules can stay where the learned potential left them, with forces under the limit, so the outer atoms' moves are unsure.", "The cut breaks no bond between nearest neighbours.", "The slab is bare and stoichiometric. A learned potential (PET-OMat) chose its cut and starting positions, from which r²SCAN+rVV10 relaxed it. A reconstruction may have been missed, and no other thickness was tried.", "The values leave out spin–orbit coupling."], "values": {"surface_energy_J_per_m2": 0.19, "cleavage_energy_meV_per_A2": 23.2, "work_function_eV": 5.05, "tensile_surface_stress_averaged_over_directions_N_per_m": 0.1, "outer_atoms_move_out_from_slab_middle_A": {"Te": 0.02}}, "structure": {"cell": {"a": 6.744, "b": 3.889, "c": 6.658, "beta": 90.03}, "sites": [["Zr", "1a", 0, 0, 0], ["Ti", "1e", 0.5, 0.5, 0], ["Te", "2m", 0.344, 0, 0.2556], ["Te", "2n", 0.1768, 0.5, 0.735]], "relaxed_in": "r²SCAN+rVV10", "starting_structure": "a calculated one from the Materials Project", "slab": {"atoms": 12, "thickness_A": 13.3, "surface_cell": {"a": 3.89, "b": 6.74, "gamma": 90.0}}}, "ground_state": {"method": "r²SCAN+rVV10", "program": "dft", "energy_above_hull_meV_per_atom": 15, "magnetic_order": "none"}, "run_times": {"this_property": ["The learned potential PET-OMat, first guess at the structure, which DFT may not use (6 atoms): 10 s on 4 vCPUs (AMD EPYC).", "The learned potential PET-OMat, screening and relaxations of candidate slabs (at most 112 atoms, 13 faces): 3.0 min on 16 vCPUs (AMD EPYC).", "r²SCAN+rVV10 relaxation in a fixed cell (12 atoms, 60 k-points, cell with vacuum, 5 steps): 19 s on 16 vCPUs (AMD EPYC).", "r²SCAN+rVV10 single point, 2 runs: 14 s (6 atoms, 1,260 k-points) and 16 s (12 atoms, 126 k-points, cell with vacuum) on 16 vCPUs (AMD EPYC).", "Together these used 61 vCPU-minutes."]}}